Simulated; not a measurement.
{"step": "TiCp(NH)Cl2* → TiCpCl2* + NH*", "abbreviations": {"Cp": "cyclopentadienyl, C5H5"}, "face": "TiN(100)", "about": "Part of a network of reactions for the thermal atomic layer deposition of TiN on itself. The slab was cut from the crystal at rev-vdW-DF2's lattice (a = 4.230 Å), and is 6.4 Å thick, with its lowest 50% of atoms held and N and Ti outermost. In rev-vdW-DF2 it had the lowest surface energy of 6 endings with the film's own formula, of 6 low-index faces that aren't polar, each in its smallest cell. In rev-vdW-DF2's tests of this slab with Cl, CO and an adatom, a finer k-mesh than the energies' moved an energy of adsorption by up to 0.03 eV (1.4%), a wider cell (where the site was the same) by 0.010 eV (0.5%), and more held layers by 0.12 eV (6.2%), where the percentages are of those energies' mean size. Its low work function can bring the program's warning of density in the vacuum, but 7.5 Å more vacuum moved the energies of NH₃, NH₂ and Br by under 0.001 eV (0.1% of their binding). Vibrations are taken on a rigid slab, so by the reduced mass the stretch of a bond to one of its N, other than H's, can be a quarter or more too low.", "method": "Plane-wave PAW DFT in our DFT code. rev-vdW-DF2 made the structures and vibrations, from starts that learned potentials proposed, and r²SCAN+rVV10, optB88-vdW and RPBE are single points on those structures. optB88-vdW is close kin to rev-vdW-DF2, so their agreement shows little, and RPBE has no dispersion, so it binds large fragments too weakly. A star marks what is adsorbed. Each fragment is alone in its cell on a clean face, where a film that grows is crowded and rough. Energies are electronic, with no zero-point energy unless they say so. The slab is Ti48N48, with its lowest 48 atoms held, in a cell of 1.07 nm² by 25 Å, with a dipole correction. Its k-mesh is 2×2 shifted for structures and 3×3 for energies, which are extrapolated from a Gaussian smearing of 0.2 eV. Each energy had a search for lower electronic states. rev-vdW-DF2's also tested for a magnet, and the other methods have spin only where it found one. Wavenumbers are with the slab held still, so by the reduced mass the stretch of a bond to one of its atoms is too low, by up to about half where that atom is much the lighter. Reactants and products are each at their lowest found, and apart, from runs that aren't among those timed here. Atoms count as bonded within 1.22 times the sum of their covalent radii plus 0.1 Å, and hollows of different stacking aren't told apart.", "search": "The learned potential PET-MAD began 18 scans and 40 guesses with the bonds half made, and refined the lowest, which it also tried at 24 other places. Another learned potential climbed from 32 copies of the lowest tops. DFT tried 2 of the lowest paths, and a lower one may exist. Moves between sites and conformers are taken to be faster than the step. One calculator jumped between all these structures, which is the likely cause of any warning on its trajectory's energy.", "known_errors": ["Against 15 barriers of small molecules on Ru, Rh, Ir and NiAl, derived from measurements (three are those of functionals that match molecular beams, one of them RPBE), the mean absolute error was 0.41 eV (46% of the mean size) in rev-vdW-DF2, 0.50 (55%) in r²SCAN+rVV10, 0.35 (39%) in optB88-vdW and 0.16 (18%) in RPBE. On average rev-vdW-DF2 put the 7 from the gas 0.56 eV (77%) too low, the 5 splittings on the surface 0.29 eV (31%) too low and the 3 recombinations 0.28 eV (22%) too high. In rev-vdW-DF2, 29 differences between them of over 0.2 eV (0.87 on average) were 58% off, and 86% had the right sign. So rev-vdW-DF2 missed our pass mark (0.2 eV and 25%, with differences under 50% off and 85% right in sign). RPBE met it. Trends between faces are barely tested. No measured case had a halogen, a precursor or a large ligand, or was on Mo or a silicide.", "In all 26 whole reactions that were checked against tabulated enthalpies (of metal halides, carbonyls and RuO₄), all four methods put the way from the gaseous precursor to the film too far uphill, by a mean 1.6 to 1.9 eV a molecule (47% to 57% of the mean size). Their spread doesn't show this error, and how it's shared among the steps is unknown.", "A random 162 steps were searched again on PET-MAD alone, about three times as hard and from another seed. In rev-vdW-DF2 its top was over 0.1 eV lower (about 14% of a typical barrier) in 24, and that much higher in 11. Only 10 of the lower ones were converged saddles that lead to the products, and those were at most 0.5 eV lower.", "As a test of the program alone, VASP made r²SCAN+rVV10 single points on the same structures for 1099 steps of smaller fragments without spin. Its barriers differed from our DFT code's by a mean 0.004 eV (0.6% of their mean size), and by at most 0.03."], "outcome": "The top is a saddle that was converged on DFT's forces, with a negative curvature along its mode. DFT relaxations from its two sides gave the structures before and after it. Those could stop at 0.05 eV/Å, so either may be a shelf and no true minimum.", "reaction_energy_eV": {"r²SCAN+rVV10": 0.6, "optB88-vdW": 0.6, "RPBE": 1.0, "signs": "agree"}, "in_rev-vdW-DF2": {"apart": {"TiCp(NH)Cl2*": "Ti to 1 Ti; Cl to 1 Ti (×2); N to 1 Ti", "TiCpCl2*": "Ti to 1 N and 4 Ti; Cl to 1 Ti (×2)", "NH*": "N to 1 Ti"}, "along_the_path": {"before": {"eV_against_the_top_on_the_structures_mesh": -0.15, "parting_Ti1–N14_Å": 2.15, "bonded": "Ti to 1 N and 4 Ti; Cl to 1 Ti (×2); N to 1 N and 1 Ti"}, "top": {"eV_against_the_top_on_the_structures_mesh": 0.0, "parting_Ti1–N14_Å": 2.44, "bonded": "Ti to 1 N and 4 Ti; Cl to 1 Ti (×2); N to 1 N and 2 Ti"}, "after": {"eV_against_the_top_on_the_structures_mesh": -0.4, "parting_Ti1–N14_Å": 3.41, "bonded": "Ti to 1 N and 4 Ti; Cl to 1 Ti (×2); N to 1 N and 2 Ti"}}, "at_the_top": {"bonds_to_the_slab_Å": {"Ti1–N(s)": [2.04], "Ti1–Ti(s)": [2.9, 2.95, 3.26, 3.29], "Cl12–Ti(s)": [2.45], "Cl13–Ti(s)": [2.57], "N14–N(s)": [1.44], "N14–Ti(s)": [2.06, 2.51]}, "own_bonds_Å": {"Ti1–C2": 2.42, "Ti1–C4": 2.35, "C2–C4": 1.42, "Ti1–C6": 2.34, "C4–C6": 1.42, "Ti1–C8": 2.39, "C6–C8": 1.43, "Ti1–C10": 2.44, "C2–C10": 1.41, "C8–C10": 1.42, "Ti1–Cl12": 2.53, "Ti1–Cl13": 2.42, "Ti1–N14": 2.44}, "bader_charge_e": -0.78, "bader_charges_e": {"Ti1": 1.6, "C2": -0.12, "C4": -0.14, "C6": -0.17, "C8": -0.19, "C10": -0.1, "Cl12": -0.68, "Cl13": -0.68, "N14": -0.89}, "work_function_eV": {"clean": 3.17, "with_it": 3.56}, "d_band_centre_of_the_bonded_atoms_when_clean_eV": 0.79, "largest_move_of_a_slab_atom_Å": 0.21, "wavenumbers_cm-1": "255i 63 78 86 91 134 164 169 180 188 211 244 261 309 328 367 409 487 588 596 618 775 781 790 822 826 865 897 988 1000 1042 1056 1119 1176 1236 1352 1357 1416 1424 3090 3119 3132 3147 3164 3357", "structure_Å": "Ti1 0.00 0.00 2.09; C2 0.36 -0.40 4.44; H3 -0.24 0.15 5.17; C4 1.57 0.04 3.85; H5 2.10 0.96 4.07; C6 1.98 -0.94 2.90; H7 2.91 -0.93 2.34; C8 1.01 -2.00 2.92; H9 1.07 -2.95 2.39; C10 0.03 -1.65 3.88; H11 -0.86 -2.24 4.11; Cl12 -2.42 -0.68 2.43; Cl13 -0.90 2.20 2.50; N14 1.71 1.54 1.27; H15 1.77 2.15 2.09; Ti(s) -2.38 -0.75 -0.02; Ti(s) -0.84 1.86 -0.05; Ti(s) 1.95 -0.02 -0.06; Ti(s) 0.14 -2.44 -0.11; N(s) -0.22 -0.26 0.08; Ti(s) 3.53 2.59 -0.12; N(s) 1.33 2.27 0.08"}}, "run_times": ["a search for a fragment's poses with the learned potential PET-MAD (111 atoms): 649 s on 16 vCPUs (AMD EPYC).", "a search for a step's saddles with the learned potential PET-MAD (111 atoms): 1,490 s on 16 vCPUs (AMD EPYC).", "rev-vdW-DF2 search for a saddle and its ends in our DFT code, with the learned potential PET-MAD choosing the steps, 2 runs (111 atoms): 963 to 1,846 s each on 16 vCPUs (AMD EPYC, Intel Xeon).", "rev-vdW-DF2 relaxation of a slab in our DFT code (96 atoms): 72 s on 16 vCPUs (Intel Xeon).", "rev-vdW-DF2 single point on a slab in our DFT code, with a search for lower electronic states, 2 runs (96 atoms): 53 to 339 s each on 16 vCPUs (AMD EPYC, Intel Xeon).", "r²SCAN+rVV10 single point on a slab in our DFT code, with a search for lower electronic states, 2 runs (96 to 111 atoms): 141 to 158 s each on 16 vCPUs (AMD EPYC).", "optB88-vdW single point on a slab in our DFT code, with a search for lower electronic states, 2 runs (96 to 111 atoms): 53 to 348 s each on 16 vCPUs (AMD EPYC, Intel Xeon).", "RPBE single point on a slab in our DFT code, with a search for lower electronic states, 2 runs (96 to 111 atoms): 64 to 125 s each on 16 vCPUs (AMD EPYC, Intel Xeon).", "searches for saddles and their ends with a learned potential, and not DFT (111 atoms): 25 s on one shared H100.", "rev-vdW-DF2 single point on a slab in our DFT code, with a search for lower electronic states (111 atoms): 268 s on 32 vCPUs (AMD EPYC).", "rev-vdW-DF2 force constants of an adsorbate by finite differences in our DFT code, 3 runs (111 atoms): 1,042 to 1,718 s each on 16 vCPUs (AMD EPYC, Intel Xeon)."]}